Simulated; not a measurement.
{"formula": "Sr2PdIn3", "space_group": "P6_3/mmc", "property": "relaxed structure and formation energy", "method": {"name": "r²SCAN", "program": "dft", "known_error": "On alloys and other crystals with few anions or none in our tests, it missed measured formation enthalpies by 0.05 eV per atom and volumes by 1.5% on average. Its competing phases and elements may have used any of our builds. Put on one zero, their energies agreed within 0.13 meV per atom in nine of ten, but about one magnetic run in fifty ended in another state."}, "notes": ["A learned potential took the relaxation's first steps, and DFT finished it. No distortion of lower symmetry was looked for, except any that an order of spins or orbitals brings, so the crystal may be unstable against one.", "The hull is built from a list of measured and predicted phases of these elements, in the same method. Most of those were relaxed by a learned potential and then loosely by DFT, which in a few left the potential's cell as it was.", "In our tests the cohesive energies of 22 transition metals missed by 0.4 eV per atom on average, and a compound carries its elements' errors in proportion.", "The states at the Fermi level are averaged over about 0.1 eV.", "The formation energy is relative to fcc Sr (ferromagnetic in r²SCAN, unlike the real metal; the moments lower that metal by about 8 meV per Sr atom), fcc Pd (ferromagnetic in r²SCAN, unlike the real metal; the moments lower that metal by about 10 meV per Pd atom) and tetragonal In."], "caution": "Some of these results are doubtful; see the notes after them.", "values": {"formation_energy_eV_per_atom": -0.602, "energy_above_hull_meV_per_atom": 68, "cohesive_energy_eV_per_atom": 3.08, "band_gap_eV": 0.0, "states_at_fermi_level_per_eV_per_atom": 0.43, "unenhanced_sommerfeld_coefficient_mJ_per_K2_per_mol_of_atoms": 1.02, "density_g_per_cm3": 6.64, "volume_Å3_per_atom": 26.1, "magnetic_order": "none", "dimensions_of_bonding": 3, "is_polar": false, "nearest_neighbours_Å": {"Pd–In": 2.93, "Sr–In": 3.44}, "neighbours": {"Sr": "9 In (3 at 3.44 and 6 at 3.59 Å), 3 Pd at 3.61 Å and 4 Sr (1 at 3.66 and 3 at 3.73 Å)", "Pd": "6 In at 2.93 Å and 6 Sr at 3.61 Å [icosahedron]", "In": "2 Pd at 2.93 Å, 4 In (2 at 3.00 and 2 at 3.18 Å) and 6 Sr (2 at 3.44 and 4 at 3.59 Å) [icosahedron]"}, "lowest_mixture_of_other_formulas": [{"formula": "SrIn2", "space_group": "P6_3/mmc", "share_of_atoms": 0.5, "formation_energy_eV_per_atom": -0.621, "structure_is_from": "the Materials Project"}, {"formula": "SrPdIn", "space_group": "Pnma", "share_of_atoms": 0.5, "formation_energy_eV_per_atom": -0.72, "structure_is_from": "the Materials Project"}], "energy_above_that_mixture_meV_per_atom": 68}, "structure": {"cell": {"a": 6.181, "c": 9.466}, "sites": [["Sr", "4f", "1/3", "2/3", 0.0565], ["Pd", "2a", 0, 0, 0], ["In", "6h", 0.8384, 0.6768, 0.25]], "relaxed_in": "r²SCAN", "before_relaxation": {"source": "a calculated one from the Alexandria database", "space_group": "P6_3/mmc", "cell": {"a": 6.229, "c": 9.551}, "sites": [["Sr", "4f", "1/3", "2/3", 0.0561], ["Pd", "2a", 0, 0, 0], ["In", "6h", 0.8386, 0.6772, 0.25]]}}, "notes_on_the_results": {"notes": ["Another structure of this formula, one from Alexandria in space group Cm, lies 45 meV per atom below the crystal. That structure has a formation energy of −0.647 eV per atom and 27.7 Å³ per atom, and is listed with 6 atoms in its primitive cell. On its own mesh of k-points, that structure's gap is zero in r²SCAN.", "No moments survive from a start with parallel spins."]}, "run_times": {"relaxation_and_ground_state": ["The learned potential PET-MAD, first guess at the structure, which DFT may not use (12 atoms): 7 s on 4 vCPUs (AMD EPYC).", "r²SCAN single point, 4 runs (12 atoms): from 10 s (144 k-points, light settings) to 22 s (384 k-points) on 4 vCPUs (Intel Xeon), summing to 65 s.", "r²SCAN relaxation (12 atoms, 144 k-points, 5 steps): 11 s on 16 vCPUs (Intel Xeon).", "r²SCAN single point with band energies (12 atoms, 245 k-points, bands at 88 k-points): 21 s on 16 vCPUs (Intel Xeon).", "Together these used 13 vCPU-minutes."]}}